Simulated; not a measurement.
{"formula": "CsRbCuAs", "space_group": "Ama2", "property": "orbital make-up of the electronic states", "method": {"name": "r²SCAN+rVV10, with Löwdin's projections of the states", "program": "our DFT code", "known_error": "In our tests on 61 crystals, our DFT code and VASP agreed within 0.05 eV on a centre and 1 point on a share nine times in ten, but another choice of orbitals often changes a share by 10 to 60% of itself, and typically moves a centre by 0.1 eV, or by 0.3 for an early metal's d and 0.7 for a metal's p."}, "notes": ["Our DFT code projects the states on free atoms' orbitals, made orthogonal by Löwdin's method, and our own script averages over energy, so counts and shares are approximate.", "A shell's centre is the mean energy of the middle 80% of its filled states, over all its element's atoms, and its marks are the means around their 10% and 90% points. Its count includes its share of the bonds, so a formally empty shell has one too.", "The shares of the highest filled and the lowest empty state are means over any states that are degenerate with them. Those within 0.3 eV can differ, since a flatter band nearby can outweigh that state.", "The empty d shell of Cs isn't projected on, so the other atoms' shares take in part of that weight.", "These states are calculated without spin–orbit coupling, which would split Cs 5p and Rb 4p.", "The remaining notes are on the crystal's structure and ground state.", "The gap in r²SCAN+rVV10 is typically 20 to 30% too narrow, by our tests."], "caution": "Some of these results are doubtful; see the notes after them.", "structure": {"cell": {"a": 6.253, "b": 7.598, "c": 10.819}, "sites": [["Cs", "4b", 0.25, 0.1535, 0], ["Rb", "4b", 0.25, 0.1544, 0.3341], ["Cu", "4a", 0, 0, 0.672], ["As", "4b", 0.25, 0.2249, 0.6649]], "relaxed_in": "r²SCAN+rVV10", "starting_structure": "a calculated one from the Open Quantum Materials Database"}, "values": {"filled_shells": {"Cs 5p": {"electrons_per_atom": 5.9, "centre_eV": -9.77, "lower_mark_eV": -10.4, "upper_mark_eV": -9.3}, "Rb 4p": {"electrons_per_atom": 6.0, "centre_eV": -12.62, "lower_mark_eV": -12.8, "upper_mark_eV": -12.5}, "Cu 3d": {"electrons_per_atom": 9.8, "centre_eV": -2.03, "lower_mark_eV": -2.8, "upper_mark_eV": -1.3}, "As 4s": {"electrons_per_atom": 1.7, "centre_eV": -9.82, "lower_mark_eV": -10.5, "upper_mark_eV": -7.3}, "As 4p": {"electrons_per_atom": 4.6, "centre_eV": -1.57, "lower_mark_eV": -3.4, "upper_mark_eV": -0.3}}, "shares_within_0.3_eV_of_the_valence_band_top_percent": {"As 4p": 63, "Cu 3d": 23, "the rest": 14}, "shares_within_0.3_eV_of_the_conduction_band_bottom_percent": {"As 4p": 7, "As 4s": 2, "Cu 3d": 1, "the rest": 89}, "shares_of_the_highest_filled_state_percent": {"As 4p": 63, "Cu 3d": 22, "the rest": 15}, "shares_of_the_lowest_empty_state_percent": {"As 4s": 22, "Cu 3d": 11, "As 4p": 2, "the rest": 65}}, "ground_state": {"method": "r²SCAN+rVV10", "program": "our DFT code", "energy_above_hull_meV_per_atom": 12, "magnetic_order": "none"}, "notes_on_the_results": {"notes": ["Energies are from the valence-band top, and states are counted down to −12 eV, or −17 for Cs 5p, Rb 4p, As 4s and As 4p. A shell may have gaps between its marks, so its centre is a mean and needn't be a level. Weight in a distant band can pull a mark far out, and the centre too.", "The highest energy at which Cs 5p holds most of the states is −9.13 eV, and the next band begins 5.50 eV above that. The highest energy at which Rb 4p holds most of the states is −12.43 eV, and the next band begins 1.80 eV above that.", "The rest of the states lies in shells that aren't named, such as most elements' outer s, or in no orbital, as between the atoms. At the conduction-band bottom it is so large that the named shells are a poor description. Most metals' empty p shells aren't projected on, so their neighbours' counts and shares take in part of that weight.", "The remaining notes are on the crystal's structure and ground state.", "The crystal lies 12 meV per atom above another structure of this formula, one from OQMD in space group P2_1/m."]}, "run_times": {"this_property": ["Our DFT code, r²SCAN+rVV10 single point with density of states (8 atoms, 4×4×4 k-mesh, 9×9×9 k-mesh for the density of states): 19 s on 16 vCPUs (AMD EPYC)."]}}